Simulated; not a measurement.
{"formula": "MnAuAl", "space_group": "P4/mmm", "property": "orbital make-up of the electronic states", "method": {"name": "r²SCAN, with Löwdin's projections of the states", "program": "our DFT code", "known_error": "In our tests on 61 crystals, our DFT code and VASP agreed within 0.05 eV on a centre and 1 point on a share nine times in ten, but another choice of orbitals often changes a share by 10 to 60% of itself, and typically moves a centre by 0.1 eV, or by 0.3 for an early metal's d and 0.7 for a metal's p."}, "notes": ["Our DFT code projects the states on free atoms' orbitals, made orthogonal by Löwdin's method, and our own script averages over energy, so counts and shares are approximate.", "A shell's centre is the mean energy of the middle 80% of its filled states, over all its element's atoms, and its marks are the means around their 10% and 90% points. Its count includes its share of the bonds, so a formally empty shell has one too.", "Energies are from the Fermi level, and states are counted down to −12 eV, or −17 for Al 3p. A shell may have gaps between its marks, so its centre is a mean and needn't be a level. Weight in a distant band can pull a mark far out, and the centre too.", "Densities of states are of both spins, and are converged to about 5%, except beside narrow peaks and in dips. Those at the Fermi level are averaged over about 0.1 eV, so beside a steep edge they take in its tail.", "The rest of the states lies in shells that aren't named, such as most elements' outer s, or in no orbital, as between the atoms. Most metals' empty p shells aren't projected on, so their neighbours' counts and shares take in part of that weight.", "These states are calculated without spin–orbit coupling, which would split Au 5d.", "The remaining notes are on the crystal's structure and ground state.", "r²SCAN can give a metal moments that are too large, or that the real one lacks, and can choose the wrong order.", "r²SCAN's large moments on Mn made several metals' volumes over 5% too large in our tests."], "caution": "The crystal's structure or ground state is in some doubt; see the notes after the results.", "structure": {"cell": {"a": 2.98, "c": 10.411}, "sites": [["Mn", "1a", 0, 0, 0], ["Mn", "1d", 0.5, 0.5, 0.5], ["Au", "2g", 0, 0, 0.3184], ["Al", "2h", 0.5, 0.5, 0.1533]], "relaxed_in": "r²SCAN", "starting_structure": "a calculated one from the Open Quantum Materials Database"}, "values": {"filled_shells": {"Mn 3d": {"electrons_per_atom": 5.7, "centre_eV": -3.05, "lower_mark_eV": -5.0, "upper_mark_eV": -1.2}, "Au 5d": {"electrons_per_atom": 9.6, "centre_eV": -5.66, "lower_mark_eV": -7.2, "upper_mark_eV": -3.6}, "Al 3p": {"electrons_per_atom": 2.5, "centre_eV": -4.43, "lower_mark_eV": -8.5, "upper_mark_eV": -1.0}}, "states_at_the_fermi_level_per_eV_per_atom": 0.34, "mean_states_per_eV_per_atom_in_ranges_from_the_fermi_level": {"−1.5 to 0 eV": 0.39, "−0.3 to 0 eV": 0.31, "0 to 0.3 eV": 0.38, "0 to 1.5 eV": 0.55}, "shares_at_the_fermi_level_percent": {"Mn 3d": 43, "Al 3p": 21, "Au 5d": 7, "the rest": 30}, "states_at_the_fermi_level_per_eV_per_atom_of_its_element": {"Mn 3d": 0.43, "Au 5d": 0.068, "Al 3p": 0.21}}, "ground_state": {"method": "r²SCAN", "program": "our DFT code", "energy_above_hull_meV_per_atom": 99, "magnetic_order": "ferromagnetic", "kind_of_order_is_decided_in_this_method": false}, "notes_on_the_results": {"notes": ["Within 1.5 eV of the Fermi level the density of states, per eV and atom and averaged over about 0.1 eV, is highest (0.79) at +0.95 eV. Within 1.5 eV of the Fermi level it is lowest (0.31) at −0.15 eV.", "The remaining notes are on the crystal's structure and ground state.", "The magnetic order is undecided, since the lowest states are too close to rank with confidence."]}, "run_times": {"this_property": ["Our DFT code, r²SCAN single point with density of states (6 atoms, 576 k-points, 3,388-point k-mesh for the density of states, spin-polarised): 22 s on 16 vCPUs (Intel Xeon)."]}}